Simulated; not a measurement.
{"material": "amorphous Y₀.₈Zr₀.₂O₁.₆ on 4H-SiC", "family": "amorphous insulators on GaN and silicon carbide", "design": {"channel": "4H-SiC", "host": "Y", "guest": "Zr", "share": 0.2, "nitrogen": 0}, "what": "one cell of amorphous Y₀.₈Zr₀.₂O₁.₆", "formula": "Y32Zr8O64", "method": "Quenched from the melt with the learned potential PET-MAD, which also gave the vibrations, and relaxed with its cell in r²SCAN (our DFT code). The gap with vibrations is from one snapshot, so its difference from the gap at rest is noisy. A gap is at Γ. It passes over one filled level for every 20 anions, and up to as many empty ones that are spread over fewer than ten atoms. The optical permittivity is from r²SCAN in VASP.", "check_against_measurements": {"summary": "Barriers for holes were compared with 18 photoemission values from three groups, mostly of simple oxides on GaN. A change of insulator within one group's values was 0.63 eV off, against 1.03 eV for predicting no change, but among the metal oxides alone it was hardly better than predicting no change. Barriers for electrons failed the same check (1.6 eV off, no better than no change), and oxynitrides, the interface's own dipole and the other properties are unchecked.", "properties": {"barrier for holes": {"bar": "missed, with an error in a change of 0.63 eV, where 0.5 was allowed and predicting no change gives 1.03", "least_change_taken_as_resolved": "0.65 eV"}}, "failed": {"barrier for electrons": "an error in a change of 1.63 eV, against a bar of 0.50 and 1.60 for predicting no change"}}, "known_limit": "Against 12 measured cases on GaN and SiC, ten of this method's conduction edges were within about 0.8 eV, as often high as low. MgO's was about 3 eV too low, and that of an oxide of Al and Ti 1.5 eV too high. So a change in the barrier for electrons between insulators was no better than predicting none.", "caveats": ["By our own rule, a cell is partly crystallised if its cations' strongest Bragg peak is over half a perfect crystal's. Glassy ones have 0.15 to 0.4 of it, and some lie between.", "The hybrid's gaps of these glasses can miss those of real films by about 2 eV either way. Silica's is 9.9 eV against a measured 8.9 (Afanas'ev and Stesmans, 2000), and MgO's barriers on GaN are 2.3 eV for holes and 0.1 for electrons, against a measured 1.2 and 2.8 (Supardan and colleagues, 2019)."], "quench_ps": 14.1, "partly_crystallised": false, "density_g_cm3": 4.963, "optical_permittivity_zz": 3.851, "gap_ev": {"r2scan": 4.195, "hse06": 5.195, "dielectric_dependent_pbe0": 6.023, "dielectric_dependent_pbe0_with_vibrations": 5.696}, "cations": {"Y": {"anions_around": 6.375, "median_bond_angstrom": 2.305}, "Zr": {"anions_around": 5.875, "median_bond_angstrom": 2.101}}, "largest_force_left_ev_angstrom": 0.044, "structure_from_learned_potential": {"lattice_angstrom": [[11.567, 0.0, 0.0], [0.0, 11.567, 0.0], [0.0, 0.0, 11.567]], "sites_fractional": [["O", 0.0109, 0.5263, 0.539], ["O", 0.7644, 0.2349, 0.0864], ["Y", 0.6103, 0.7827, 0.5983], ["O", 0.4832, 0.93, 0.6708], ["Y", 0.4278, 0.4403, 0.3148], ["Zr", 0.696, 0.4024, 0.1398], ["O", 0.3551, 0.7303, 0.1299], ["O", 0.0524, 0.9905, 0.5349], ["Zr", 0.3776, 0.9749, 0.5246], ["O", 0.2417, 0.1795, 0.9552], ["O", 0.6095, 0.1658, 0.6143], ["Zr", 0.7694, 0.2511, 0.6702], ["Y", 0.6246, 0.2092, 0.424], ["O", 0.7168, 0.9308, 0.682], ["O", 0.9676, 0.7835, 0.5885], ["Y", 0.6186, 0.1318, 0.1401], ["Y", 0.2158, 0.6328, 0.2132], ["O", 0.0241, 0.9578, 0.1521], ["Y", 0.4316, 0.8348, 0.261], ["O", 0.7723, 0.9586, 0.1177], ["Y", 0.6186, 0.4834, 0.5929], ["Zr", 0.1569, 0.431, 0.5611], ["Y", 0.93, 0.8031, 0.0919], ["Y", 0.9795, 0.6753, 0.3946], ["O", 0.8998, 0.9799, 0.3507], ["Y", 0.6889, 0.6379, 0.327], ["O", 0.2737, 0.3777, 0.4435], ["O", 0.6244, 0.4608, 0.9895], ["Zr", 0.7492, 0.9079, 0.2932], ["O", 0.297, 0.948, 0.3606], ["O", 0.2706, 0.8464, 0.5947], ["Zr", 0.9761, 0.4639, 0.1438], ["O", 0.8546, 0.7498, 0.264], ["Y", 0.3606, 0.6878, 0.5169], ["O", 0.2437, 0.57, 0.6131], ["O", 0.4748, 0.0077, 0.175], ["Y", 0.3009, 0.3297, 0.0507], ["Y", 0.2586, 0.1445, 0.7763], ["O", 0.8116, 0.5824, 0.4625], ["O", 0.605, 0.294, 0.2458], ["O", 0.6159, 0.7955, 0.2195], ["Y", 0.1424, 0.311, 0.3028], ["Y", 0.0865, 0.6613, 0.9061], ["O", 0.7086, 0.6376, 0.6988], ["Y", 0.8884, 0.6252, 0.6437], ["O", 0.4436, 0.1233, 0.4251], ["O", 0.2865, 0.9579, 0.8629], ["Y", 0.8699, 0.2584, 0.9238], ["O", 0.9398, 0.587, 0.8169], ["O", 0.7475, 0.3452, 0.5173], ["O", 0.0487, 0.3063, 0.4798], ["O", 0.1215, 0.7638, 0.3213], ["Y", 0.3526, 0.5316, 0.7618], ["Y", 0.4023, 0.81, 0.8196], ["O", 0.2614, 0.0241, 0.1199], ["O", 0.3301, 0.4897, 0.1529], ["O", 0.9281, 0.2696, 0.7407], ["O", 0.5651, 0.6207, 0.4745], ["O", 0.3279, 0.2712, 0.2354], ["Y", 0.1167, 0.0142, 0.9861], ["O", 0.0425, 0.8368, 0.9247], ["O", 0.7095, 0.1736, 0.8285], ["O", 0.9797, 0.145, 0.0118], ["Y", 0.5449, 0.3205, 0.8617], ["Y", 0.4632, 0.5798, 0.051], ["O", 0.4557, 0.6757, 0.6864], ["O", 0.5278, 0.7139, 0.934], ["O", 0.5537, 0.962, 0.9107], ["O", 0.3937, 0.4397, 0.9237], ["O", 0.4512, 0.1575, 0.7939], ["Y", 0.1132, 0.8899, 0.6817], ["O", 0.1187, 0.3781, 0.1106], ["Y", 0.8574, 0.9462, 0.5447], ["Y", 0.895, 0.4099, 0.4141], ["O", 0.7085, 0.4, 0.76], ["Y", 0.9114, 0.1182, 0.1818], ["O", 0.7861, 0.7229, 0.9917], ["Y", 0.3946, 0.2692, 0.5696], ["O", 0.218, 0.3228, 0.6835], ["O", 0.9486, 0.3004, 0.2534], ["O", 0.8092, 0.489, 0.2422], ["Y", 0.6431, 0.8334, 0.0241], ["O", 0.2811, 0.1062, 0.5918], ["O", 0.487, 0.2232, 0.0284], ["Y", 0.0954, 0.9504, 0.3408], ["O", 0.474, 0.3999, 0.6938], ["O", 0.5743, 0.5281, 0.2094], ["O", 0.4731, 0.8376, 0.4548], ["O", 0.858, 0.4351, 0.0134], ["Zr", 0.3258, 0.097, 0.263], ["O", 0.5176, 0.3642, 0.4644], ["O", 0.7282, 0.8326, 0.4521], ["Y", 0.7558, 0.5668, 0.8832], ["O", 0.089, 0.0574, 0.7653], ["O", 0.342, 0.6135, 0.3509], ["Y", 0.0355, 0.1655, 0.6106], ["O", 0.1526, 0.128, 0.3055], ["O", 0.8544, 0.1323, 0.5685], ["O", 0.0496, 0.5153, 0.3055], ["Zr", 0.599, 0.0436, 0.7515], ["O", 0.0426, 0.6277, 0.0881], ["O", 0.2651, 0.6746, 0.8542], ["Y", 0.3985, 0.056, 0.9879], ["O", 0.6899, 0.0735, 0.3091]]}, "structure_after_r2scan": {"lattice_angstrom": [[11.619, 0.151, -0.033], [0.151, 11.448, 0.03], [-0.033, 0.03, 11.569]], "sites_fractional": [["O", 0.0116, 0.5229, 0.5412], ["O", 0.7592, 0.235, 0.086], ["Y", 0.6115, 0.7842, 0.5973], ["O", 0.4844, 0.9297, 0.6729], ["Y", 0.4324, 0.4375, 0.3119], ["Zr", 0.6952, 0.405, 0.1394], ["O", 0.3486, 0.7328, 0.122], ["O", 0.0535, 0.9839, 0.5363], ["Zr", 0.3768, 0.9749, 0.5259], ["O", 0.2391, 0.1798, 0.9554], ["O", 0.6075, 0.1699, 0.6146], ["Zr", 0.7681, 0.2496, 0.6705], ["Y", 0.6268, 0.2102, 0.4243], ["O", 0.7166, 0.9323, 0.6808], ["O", 0.9686, 0.7795, 0.5955], ["Y", 0.6135, 0.1343, 0.1402], ["Y", 0.2157, 0.6356, 0.2112], ["O", 0.0246, 0.9584, 0.1532], ["Y", 0.4301, 0.8217, 0.2643], ["O", 0.7729, 0.9541, 0.1174], ["Y", 0.6159, 0.4867, 0.5979], ["Zr", 0.1616, 0.4297, 0.5565], ["Y", 0.9262, 0.8076, 0.0902], ["Y", 0.9797, 0.6767, 0.3985], ["O", 0.9017, 0.9712, 0.3526], ["Y", 0.6908, 0.6371, 0.3271], ["O", 0.276, 0.382, 0.4361], ["O", 0.6215, 0.4616, 0.9881], ["Zr", 0.7501, 0.9064, 0.2936], ["O", 0.2985, 0.9428, 0.3634], ["O", 0.2764, 0.8459, 0.6039], ["Zr", 0.9739, 0.4663, 0.1459], ["O", 0.8545, 0.7482, 0.2622], ["Y", 0.3637, 0.6875, 0.515], ["O", 0.2423, 0.5737, 0.6003], ["O", 0.4758, 0.0057, 0.1766], ["Y", 0.3, 0.3302, 0.0496], ["Y", 0.2562, 0.1471, 0.7761], ["O", 0.8162, 0.5843, 0.4621], ["O", 0.5986, 0.2986, 0.2457], ["O", 0.6155, 0.7958, 0.2217], ["Y", 0.1451, 0.3106, 0.3012], ["Y", 0.0829, 0.6604, 0.9067], ["O", 0.7095, 0.6388, 0.6993], ["Y", 0.889, 0.6208, 0.6466], ["O", 0.4479, 0.1192, 0.4268], ["O", 0.2874, 0.9583, 0.8614], ["Y", 0.8647, 0.2607, 0.9232], ["O", 0.9383, 0.5844, 0.8214], ["O", 0.7473, 0.3481, 0.5193], ["O", 0.0546, 0.3036, 0.4801], ["O", 0.1233, 0.7608, 0.3266], ["Y", 0.3424, 0.524, 0.7557], ["Y", 0.3973, 0.8052, 0.8109], ["O", 0.2613, 0.0209, 0.121], ["O", 0.3297, 0.4895, 0.1532], ["O", 0.9262, 0.2637, 0.7398], ["O", 0.5687, 0.6216, 0.4736], ["O", 0.3294, 0.2667, 0.2323], ["Y", 0.1163, 0.0153, 0.9878], ["O", 0.0409, 0.8392, 0.9233], ["O", 0.7076, 0.1727, 0.8283], ["O", 0.9752, 0.1453, 0.0124], ["Y", 0.5452, 0.3214, 0.8631], ["Y", 0.4597, 0.5805, 0.0476], ["O", 0.4562, 0.6653, 0.6834], ["O", 0.5246, 0.7174, 0.9331], ["O", 0.5583, 0.97, 0.9142], ["O", 0.39, 0.4427, 0.9231], ["O", 0.4484, 0.162, 0.7865], ["Y", 0.1158, 0.8849, 0.6882], ["O", 0.1183, 0.3815, 0.1106], ["Y", 0.8587, 0.942, 0.5463], ["Y", 0.8971, 0.4084, 0.4165], ["O", 0.712, 0.4, 0.764], ["Y", 0.9061, 0.1186, 0.1828], ["O", 0.7837, 0.7239, 0.9918], ["Y", 0.4063, 0.2647, 0.5792], ["O", 0.2346, 0.3384, 0.6893], ["O", 0.9505, 0.2993, 0.2529], ["O", 0.8071, 0.4867, 0.2445], ["Y", 0.6391, 0.8338, 0.0271], ["O", 0.2796, 0.1118, 0.5906], ["O", 0.4822, 0.2226, 0.0249], ["Y", 0.0971, 0.9496, 0.3413], ["O", 0.4785, 0.4013, 0.6976], ["O", 0.5736, 0.5326, 0.2063], ["O", 0.4758, 0.8383, 0.4581], ["O", 0.8538, 0.4365, 0.0173], ["Zr", 0.3281, 0.0923, 0.2645], ["O", 0.5174, 0.3658, 0.4679], ["O", 0.7291, 0.8326, 0.4528], ["Y", 0.7528, 0.5691, 0.8839], ["O", 0.0902, 0.0578, 0.7632], ["O", 0.3564, 0.6307, 0.3394], ["Y", 0.0325, 0.1604, 0.6063], ["O", 0.157, 0.1263, 0.3092], ["O", 0.8524, 0.1314, 0.5636], ["O", 0.0467, 0.5142, 0.3075], ["Zr", 0.598, 0.0441, 0.7535], ["O", 0.041, 0.6303, 0.089], ["O", 0.2552, 0.6772, 0.8401], ["Y", 0.3957, 0.0529, 0.9895], ["O", 0.7007, 0.0801, 0.3049]]}, "run_times": ["r²SCAN and HSE06 on the channel's crystal in our DFT code (8 atoms): 8 s on 16 vCPUs (Intel Xeon).", "melt, quench and vibrations of the glass with PET-MAD, 6 runs (104 atoms): 812 to 2,100 s each on 4 vCPUs (AMD EPYC, Intel Xeon).", "r²SCAN relaxation of the glass in our DFT code, 6 runs (104 atoms): 89 to 534 s each on 16 vCPUs (AMD EPYC).", "levels of the glass in our DFT code, once with HSE06 and twice with dielectric-dependent PBE0, 6 runs (104 atoms): 220 to 393 s each on 16 vCPUs (AMD EPYC).", "melt and quench of the insulator on the channel with PET-MAD, 10 runs (271 atoms): 787 to 5,941 s each on 16 vCPUs (AMD EPYC, Intel Xeon).", "r²SCAN relaxation of the stack in our DFT code, 10 runs (367 atoms): 215 to 687 s each on 16 vCPUs (AMD EPYC, Intel Xeon)."]}